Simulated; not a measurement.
{"formula": "Fe2BP3O12", "space_group": "P6_3/m", "property": "relaxed structure and ground state", "method": {"name": "revPBE+D3", "program": "dft", "in_general": "The crystal is relaxed with density functional theory in a plane-wave PAW code, using revPBE+D3, with spin. That is revPBE, a GGA functional, with the D3(BJ) correction for dispersion forces. DFT starts from a learned potential's guess (PET-MAD or PET-OMat) where that lies near the starting structure, and from the starting structure too where the guess goes far. A few collinear magnetic orders are tried wherever a moment survives, and the relaxation keeps the starting symmetry unless such an order lowers it. All this is at 0 K, for perfectly ordered crystals, without zero-point energy, spin–orbit coupling or a Hubbard U."}, "caution": "Some of these results are doubtful; see the notes after them.", "structure": {"cell": {"a": 8.045, "c": 7.538}, "sites": [["Fe", "4f", "1/3", "2/3", 0.0424], ["B", "2a", 0, 0, 0.25], ["P", "6h", 0.3597, 0.0462, 0.25], ["O", "6h", 0.0636, 0.1929, 0.25], ["O", "6h", 0.1184, 0.5243, 0.25], ["O", "12i", 0.1679, 0.7383, 0.5808]], "relaxed_in": "revPBE+D3", "starting_structure": "a measured one from the Crystallography Open Database", "before_relaxation": {"space_group": "P6_3/m", "cell": {"a": 8.031, "c": 7.409}, "sites": [["Fe", "4f", "1/3", "2/3", 0.0481], ["B", "2a", 0, 0, 0.25], ["P", "6h", 0.3604, 0.045, 0.25], ["O", "6h", 0.0571, 0.1904, 0.25], ["O", "6h", 0.1263, 0.5214, 0.25], ["O", "12i", 0.1624, 0.7282, 0.5797]]}}, "values": {"volume_Å3_per_atom": 11.74, "density_g_per_cm3": 3.2, "formation_energy_eV_per_atom": -1.888, "band_gap_eV": 1.41, "least_direct_gap_eV": 1.43, "magnetic_order": "antiferromagnetic", "net_spin_moment_μB_per_formula_unit": 0.0, "largest_atomic_spin_moment_μB": 3.77}, "measured": ["Measured at an unlisted temperature: a = 8.031 Å and c = 7.409 Å (Zhang et al., Journal of Solid State Chemistry, 2010; COD 1563586). The relaxed volume is 2.1% larger. In the measured cell, the relaxed fractional coordinates put every atom within 0.08 Å of its measured place."], "notes_on_the_results": {"notes": ["Relaxed Fe₂BP₃O₁₂: space group P6_3/m, 36 atoms in the primitive cell, 11.74 Å³ per atom, 3.20 g/cm³", "Neighbours: Fe has 6 O (3 at 1.93 and 3 at 2.18 Å) [FeO₆ octahedron, uneven bonds, angles 74 to 99°]. B has 3 O at 1.37 Å. P has 4 O (2 at 1.53, 1 at 1.54 and 1 at 1.61 Å). O1 has 1 B at 1.37 Å and 1 P at 1.61 Å (B–O–P 133°). O2 has 1 P at 1.54 Å and 2 Fe at 2.18 Å. O3 has 1 P at 1.53 Å and 1 Fe at 1.93 Å (P–O–Fe 139°). The shortest Fe–Fe distance is 3.13 Å.", "Formation energy: −1.888 eV per atom, from ferromagnetic bcc Fe (space group Im-3m), α-rhombohedral B (space group R-3m), black P (space group Cmce; measured enthalpies usually start from red P or else from white P, which lies higher) and O₂ molecules.", "D3's coefficients for Fe aren't steady in this crystal. As its lengths go from 85% to 102%, their change moves D3's energy by 60 meV per atom, by the program s-dftd3. In our tests of HSE06+D3, crystals in which it moved by over 8 meV per atom typically came out 2% larger in volume than in r²SCAN+rVV10, and others 3% smaller. So this cell and its energy may be false.", "Magnetism: antiferromagnetic, with no net moment. Spins are opposed in all of the Fe–Fe pairs at 3.13 Å and in all at 4.41 Å. The spins form alternating (111) layers, 1.8 Å apart. The moments within atomic spheres, whose radii are about 0.4 of each atom's shortest bond and so grow with it, are Fe ±3.77, O3 ±0.11 μB.", "This is the lowest state found from 12 collinear starts. On the structure relaxed from parallel spins, rougher runs with fewer k-points give the states these energies in meV per Fe, by the share of Fe–Fe pairs that are opposed: this order (all at 3.12 Å, all at 4.41 Å and none at 4.69 Å), −40; all at 3.12 Å, all at 4.41 Å and 1/3 at 4.69 Å, −34; all at 3.12 Å, all at 4.41 Å and 2/3 at 4.69 Å, −28; none at 3.12 Å, all at 4.41 Å and half at 4.69 Å, −27; parallel, 0. With each relaxed and with the full k-points, this state lies 40 meV per Fe below parallel spins. The list leaves out further states, from −23 up.", "Band gap (revPBE+D3): 1.41 eV, indirect, from L to Γ. The least direct gap is 1.43 eV, at A."], "on_the_method": {"caveats": ["D3's coefficients for Fe aren't steady in this crystal. As its lengths go from 85% to 102%, their change moves D3's energy by 60 meV per atom, by the program s-dftd3. In our tests of HSE06+D3, crystals in which it moved by over 8 meV per atom typically came out 2% larger in volume than in r²SCAN+rVV10, and others 3% smaller. So this cell and its energy may be false.", "D3's coefficients change steeply with this crystal's size, which may have given it a false cell, energy, modulus or magnetic order."]}}, "run_times": {"this_calculation": ["The learned potential PET-OMat, first guess at the structure, which DFT may not use (36 atoms): 12 s on 4 vCPUs (AMD EPYC).", "revPBE+D3 single point, 7 runs (36 atoms): from 17 s (36 k-points, light settings) to 40 s (36 k-points, spin-polarised, light settings) on 4 vCPUs (AMD EPYC), summing to 3.6 min.", "revPBE+D3 single point, 10 runs (spin-polarised): from 5 s (36 atoms, 4×4×4 k-mesh, light settings) to 1.9 min (72 atoms, 32 k-points, light settings) on 16 vCPUs, summing to 5.8 min.", "revPBE+D3 relaxation, 2 runs (36 atoms, spin-polarised): 10 s (3×3×3 k-mesh, 7 steps) and 16 s (4×4×4 k-mesh, 9 steps) on 16 vCPUs (AMD EPYC).", "revPBE+D3 single point with band energies, 2 runs (36 atoms, 5×5×5 k-mesh, spin-polarised): 33 s (bands at 39 k-points) and 44 s (bands at 52 k-points) on 16 vCPUs (Intel Xeon).", "s-dftd3, D3 dispersion energies at several volumes (36 atoms): 1 s on 4 vCPUs (Intel Xeon).", "Together these used 2.3 vCPU-hours."]}}